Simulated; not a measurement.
{"formula": "BiB3O6", "space_group": "C2", "property": "the elastic constants, and the bulk, shear and Young's moduli", "method": {"name": "small strains, starting from the crystal as relaxed in SCAN", "program": "VASP 6.6.1", "run_in": "SCAN", "as_run": ["VASP strained the relaxed crystal, in SCAN."], "by_quantity": ["bulk modulus: SCAN, Hill's mean"], "in_general": "The cell is strained slightly along each independent direction, its atoms are relaxed, and the elastic constants are read from the stresses, in the ground state's own method and magnetic order. The moduli are Hill's means for a dense polycrystal at 0 K. They say how a perfect crystal gives at first, and nothing of when it yields or breaks. Our DFT code, VASP or ABINIT gives the forces and stresses, and our own scripts fit the constants to them. Outside our DFT code they also relax the atoms, and they correct VASP's stress for its cutoff."}, "notes": ["VASP strained the relaxed crystal, in SCAN."], "caution": "Some of these results are doubtful; see the notes after them.", "structure": {"cell": {"a": 7.14, "b": 4.966, "c": 6.517, "beta": 105.04}, "sites": [["Bi", "2a", 0, 0, 0], ["B", "2b", 0, 0.7013, 0.5], ["B", "4c", 0.248, 0.5494, 0.3046], ["O", "4c", 0.0931, 0.8799, 0.6827], ["O", "4c", 0.1446, 0.5316, 0.4485], ["O", "4c", 0.2092, 0.6989, 0.1228]], "relaxed_in": "SCAN", "starting_structure": "a measured one from the Crystallography Open Database"}, "values": {"bulk_modulus_in_GPa": 53, "shear_modulus_in_GPa": 33, "Young's_modulus_in_GPa": 82}, "notes_on_the_results": {"notes": ["Elastic constants in GPa (atoms relaxed under strains of about 1%, x along a and y in the plane of a and b): C₁₁ = 225, C₁₂ = 64.8, C₁₃ = 71.8, C₂₂ = 43.9, C₂₃ = 12.6, C₃₃ = 133, C₄₄ = 12.5, C₅₅ = 80.8, C₆₆ = 74.0, C₁₅ = −59.7, C₂₅ = 9.9, C₃₅ = −56.1, C₄₆ = −5.1.", "A polycrystal, by Hill's mean: bulk modulus 53.4 GPa, shear modulus 33.1 GPa, Young's modulus 82.2 GPa, Poisson's ratio 0.24. The crystal is so anisotropic that the mean is only a rough guide, since Reuss's and Voigt's bounds put the bulk modulus between 29.0 and 77.8 GPa and the shear modulus between 15.8 and 50.3 GPa."]}, "run_times": {"this_calculation": ["The learned potential PET-OMat, finite-difference Hessian to precondition DFT's relaxation, 9 runs (10 atoms): 8 to 11 s each on 4 vCPUs (Intel Xeon), summing to 87 s.", "VASP, SCAN relaxation in a fixed cell for the elastic constants, 9 runs (10 atoms, 180 k-points): from 2.6 min (5 steps) to 8.9 min (10 steps) on 16 vCPUs, summing to 45 min.", "Together these used 12 vCPU-hours."]}}